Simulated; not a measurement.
{"formula": "Y2Co5Ni12", "space_group": "R-3m", "property": "Bader charges", "method": {"name": "r²SCAN, with Bader's analysis of the density", "program": "our DFT code", "known_error": "In our tests on over 100 crystals, our DFT code's and VASP's mean charges of an element differed by 0.01 e in the median, and by about 0.3 e at most, in perchlorates, where our DFT code's match a calculation with all the electrons."}, "notes": ["Sites are numbered by element in the order of the structure's list, and are given only where an element's atoms differ by 0.05 e or more.", "A Bader charge is not an oxidation state: in a salt it's usually smaller, and in an alloy it also counts how the atoms share the space.", "Our own script averages the atoms' charges, and gives any maximum of the density on a bond between two like atoms of a non-metal or metalloid to those atoms.", "Electrons between the atoms, as in an electride, count as an atom's unless the density has a maximum there.", "The remaining notes are on the crystal's structure and ground state.", "r²SCAN puts the magnetic metals Cr, Fe and Co too low in energy beside many of their compounds, so one that has been made can seem unstable, most of all where that element is among its competing phases.", "r²SCAN can give a metal moments that are too large, or that the real one lacks, and can choose the wrong order."], "values": {"mean_charges_e": {"Y": 1.75, "Co": 0.03, "Ni": -0.3}, "charges_of_unlike_sites_e": {"Co1": 0.11, "Co2": -0.03, "Ni1": -0.26, "Ni2": -0.35}, "mean_basin_volumes_Å3": {"Y": 14.0, "Co": 11.3, "Ni": 12.6}}, "structure": {"cell": {"a": 8.249, "c": 11.982}, "sites": [["Y", "6c", 0, 0, 0.3463], ["Co", "6c", 0, 0, 0.098], ["Co", "9d", 0.5, 0, 0.5], ["Ni", "18f", 0.2927, 0, 0], ["Ni", "18h", 0.164, 0.836, 0.18]], "relaxed_in": "r²SCAN", "starting_structure": "a calculated one from the Alexandria database"}, "ground_state": {"method": "r²SCAN", "program": "our DFT code", "energy_above_hull_meV_per_atom": 37, "magnetic_order": "ferromagnetic"}, "run_times": {"this_property": ["Our DFT code, r²SCAN single point with Bader charges (19 atoms, 500 k-points, spin-polarised): 2.7 min on 16 vCPUs (Intel Xeon)."]}}